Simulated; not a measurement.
{"formula": "Ba(SCN)2", "space_group": "C2/c", "property": "spin–orbit splittings at the band edges", "method": {"name": "r²SCAN with spin–orbit coupling", "program": "dft", "known_error": "In our tests on 11 semiconductors with no atom heavier than tellurium, r²SCAN's split-off energies were typically 5% under the measured ones (in Carrier and Wei, arXiv:cond-mat/0403409), while its gaps are usually too narrow, and its spin splittings have had only one test against measurement (Sakano et al., arXiv:1205.3005)."}, "notes": ["The bands, and so the gap, were made self-consistent with spin–orbit coupling, with no atom moved.", "The crystal has an inversion, which with time reversal keeps every level twofold, so no band's spins are split.", "Coordinates of k are in the reciprocal axes of the conventional cell.", "The remaining notes are on the crystal's structure and ground state.", "The gap in r²SCAN is typically 20 to 30% too narrow, by our tests."], "values": {"r²SCAN_gap_without_the_coupling_eV": 4.36, "r²SCAN_gap_with_the_coupling_eV": 4.36, "valence_top_at": "near k = (0.83, 0, 0.38)", "conduction_bottom_at": "near k = (0.98, 0.01, −0.31)", "valence_spin_splitting_meV": 0, "valence_spin_splitting_coefficient_α_eV_Å": 0, "conduction_spin_splitting_meV": 0, "conduction_spin_splitting_coefficient_α_eV_Å": 0}, "structure": {"cell": {"a": 10.443, "b": 6.86, "c": 8.541, "beta": 89.56}, "sites": [["Ba", "4e", 0, 0.1036, 0.25], ["C", "8f", 0.1204, 0.356, 0.6073], ["N", "8f", 0.0626, 0.2223, 0.5578], ["S", "8f", 0.2011, 0.4617, 0.1777]], "relaxed_in": "r²SCAN", "starting_structure": "a calculated one from the Materials Project"}, "ground_state": {"method": "r²SCAN", "program": "dft", "energy_above_hull_meV_per_atom": 135, "magnetic_order": "none"}, "notes_on_the_results": {"notes": ["Without the coupling, neither edge is a threefold level that lies clear of the other bands, so no split-off energy is given."]}, "run_times": {"this_property": ["r²SCAN+SOC single point with band energies (14 atoms, 36 k-points, with a search for the band edges over many further k-points): 13 s on 16 vCPUs (AMD EPYC)."]}}